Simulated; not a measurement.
{"formula": "Rh2CuInB", "space_group": "P4/mmm", "property": "orbital make-up of the electronic states", "method": {"name": "r²SCAN, with Löwdin's projections of the states", "program": "our DFT code", "known_error": "In our tests on 61 crystals, our DFT code and VASP agreed within 0.05 eV on a centre and 1 point on a share nine times in ten, but another choice of orbitals often changes a share by 10 to 60% of itself, and typically moves a centre by 0.1 eV, or by 0.3 for an early metal's d and 0.7 for a metal's p."}, "notes": ["Our DFT code projects the states on free atoms' orbitals, made orthogonal by Löwdin's method, and our own script averages over energy, so counts and shares are approximate.", "A shell's centre is the mean energy of the middle 80% of its filled states, over all its element's atoms, and its marks are the means around their 10% and 90% points. Its count includes its share of the bonds, so a formally empty shell has one too.", "Energies are from the Fermi level, and states are counted down to −12 eV, or −17 for In 5s, In 5p and B 2p. A shell may have gaps between its marks, so its centre is a mean and needn't be a level. Weight in a distant band can pull a mark far out, and the centre too.", "Densities of states are of both spins, and are converged to about 5%, except beside narrow peaks and in dips. Those at the Fermi level are averaged over about 0.1 eV, so beside a steep edge they take in its tail.", "The rest of the states lies in shells that aren't named, such as most elements' outer s, or in no orbital, as between the atoms. Most metals' empty p shells aren't projected on, so their neighbours' counts and shares take in part of that weight.", "These states are calculated without spin–orbit coupling, which would split In 5p."], "values": {"filled_shells": {"Rh 4d": {"electrons_per_atom": 8.3, "centre_eV": -2.96, "lower_mark_eV": -5.8, "upper_mark_eV": -1.2}, "Cu 3d": {"electrons_per_atom": 9.7, "centre_eV": -3.53, "lower_mark_eV": -5.0, "upper_mark_eV": -2.1}, "In 5s": {"electrons_per_atom": 1.1, "centre_eV": -6.76, "lower_mark_eV": -7.8, "upper_mark_eV": -3.4}, "In 5p": {"electrons_per_atom": 2.0, "centre_eV": -3.8, "lower_mark_eV": -7.1, "upper_mark_eV": -1.3}, "B 2p": {"electrons_per_atom": 2.5, "centre_eV": -4.96, "lower_mark_eV": -7.2, "upper_mark_eV": -1.5}}, "states_at_the_fermi_level_per_eV_per_atom": 0.24, "mean_states_per_eV_per_atom_in_ranges_from_the_fermi_level": {"−1.5 to 0 eV": 0.57, "−0.3 to 0 eV": 0.26, "0 to 0.3 eV": 0.25, "0 to 1.5 eV": 0.36}, "shares_at_the_fermi_level_percent": {"Rh 4d": 49, "In 5p": 17, "B 2p": 16, "Cu 3d": 7, "In 5s": 2, "the rest": 9}, "states_at_the_fermi_level_per_eV_per_atom_of_its_element": {"Rh 4d": 0.29, "Cu 3d": 0.089, "In 5s": 0.022, "In 5p": 0.2, "B 2p": 0.18}}, "structure": {"cell": {"a": 4.102, "c": 4.009}, "sites": [["Rh", "2e", 0, 0.5, 0.5], ["Cu", "1a", 0, 0, 0], ["In", "1c", 0.5, 0.5, 0], ["B", "1b", 0, 0, 0.5]], "relaxed_in": "r²SCAN", "starting_structure": "a calculated one from the Alexandria database"}, "ground_state": {"method": "r²SCAN", "program": "our DFT code", "energy_above_hull_meV_per_atom": 59, "magnetic_order": "none"}, "notes_on_the_results": {"notes": ["Within 1.5 eV of the Fermi level the density of states, per eV and atom and averaged over about 0.1 eV, is highest (1.56) at −1.35 eV. Within 1.5 eV of the Fermi level it is lowest (0.17) at −0.75 eV."]}, "run_times": {"this_property": ["Our DFT code, r²SCAN single point with density of states (5 atoms, 9×9×9 k-mesh, 16×16×16 k-mesh for the density of states): 25 s on 4 vCPUs (AMD EPYC)."]}}